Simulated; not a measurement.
{"formula": "C22H30FeO4", "space_group": "P-1", "property": "band gap under pressure", "method": {"name": "r²SCAN+rVV10, from cells of slightly less and more volume with the shape and atoms relaxed, at 0 K", "program": "dft", "known_error": "In our tests of r²SCAN on nine mostly stiff crystals without moments, the gap's dE/d ln V was on average 1.0 eV from the measured one and its dE/dP 7 meV per GPa, though a soft crystal's error per GPa can be many times that."}, "notes": ["Its molecules, chains or layers are only weakly bound to one another, so the modulus, and any slope per GPa, is rough.", "The remaining notes are on the crystal's structure and ground state.", "In a crystal of molecules, the gap in r²SCAN+rVV10 was typically 35 to 45% narrower than by G₀W₀ in our tests."], "caution": "Some of these results are doubtful; see the notes after them.", "values": {"gap_slope_with_pressure_meV_per_GPa": 30.5, "gap_slope_with_log_volume_eV": -0.34, "least_direct_gap_slope_with_log_volume_eV": -0.34, "hydrostatic_bulk_modulus_GPa": 11.1}, "structure": {"cell": {"a": 6.118, "b": 8.03, "c": 10.168, "alpha": 84.14, "beta": 76.04, "gamma": 82.69}, "sites": [["Fe", "1a", 0, 0, 0], ["H", "2i", 0.0627, 0.7859, 0.2262], ["H", "2i", 0.0568, 0.6093, 0.694], ["H", "2i", 0.0564, 0.1177, 0.4075], ["H", "2i", 0.1034, 0.4277, 0.8024], ["H", "2i", 0.1514, 0.1941, 0.541], ["H", "2i", 0.1915, 0.2861, 0.0359], ["H", "2i", 0.24, 0.4333, 0.6275], ["H", "2i", 0.235, 0.586, 0.9633], ["H", "2i", 0.3096, 0.0196, 0.4544], ["H", "2i", 0.3003, 0.5265, 0.1969], ["H", "2i", 0.3398, 0.0279, 0.7599], ["H", "2i", 0.3919, 0.9788, 0.1016], ["H", "2i", 0.3736, 0.6374, 0.3202], ["H", "2i", 0.4546, 0.7162, 0.9015], ["H", "2i", 0.4808, 0.339, 0.8523], ["C", "2i", 0.0376, 0.9162, 0.1898], ["C", "2i", 0.1067, 0.1801, 0.0889], ["C", "2i", 0.1333, 0.8206, 0.8665], ["C", "2i", 0.1752, 0.9849, 0.8034], ["C", "2i", 0.183, 0.5085, 0.7154], ["C", "2i", 0.2121, 0.0182, 0.1233], ["C", "2i", 0.2036, 0.1378, 0.4438], ["C", "2i", 0.3057, 0.6742, 0.8788], ["C", "2i", 0.3833, 0.5754, 0.7491], ["C", "2i", 0.4401, 0.5712, 0.2277], ["C", "2i", 0.4929, 0.6942, 0.6324], ["O", "2i", 0.3242, 0.2522, 0.3419], ["O", "2i", 0.4271, 0.7371, 0.5295]], "relaxed_in": "r²SCAN+rVV10", "starting_structure": "a measured one from the Crystallography Open Database"}, "ground_state": {"method": "r²SCAN+rVV10", "program": "dft", "energy_above_hull_meV_per_atom": 149, "band_gap_eV": 3.25, "magnetic_order": "none"}, "notes_on_the_results": {"notes": ["With 2% less and more volume (steps of 0.02 in ln V), and the shape and atoms relaxed, the pressure changes by +0.24 and −0.20 GPa, which is a bulk modulus of 11.1 GPa. Each 1% of volume changes a by 0.34%, b by 0.35% and c by 0.38%, and the angles too.", "The r²SCAN+rVV10 gap changes by +7 meV when squeezed and by −6 meV when stretched, so dE/d ln V is −0.34 eV and dE/dP is 30.5 meV per GPa.", "The gap stays direct, so the least direct gap has nearly the same slope.", "A slope of under 1 eV in the volume is within the method's error, so even its sign is unsure.", "The remaining notes are on the crystal's structure and ground state.", "Its volume ends 8% smaller than in the measured structure from which it began. The calculation leaves out thermal and zero-point expansion."]}, "run_times": {"this_property": ["r²SCAN+rVV10 relaxation in a fixed cell, 11 runs (57 atoms, 90 k-points): from 29 s (1 step) to 3.4 min (10 steps) on 16 vCPUs (Intel Xeon), summing to 19 min.", "r²SCAN+rVV10 single point with band energies, 3 runs (57 atoms, 24 k-points, bands at 36 k-points): 15 to 23 s each on 16 vCPUs (Intel Xeon), summing to 56 s.", "Together these used 5.3 vCPU-hours."]}}